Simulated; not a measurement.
{"formula": "Zr3CTe", "space_group": "Cmcm", "property": "relaxed structure and formation energy", "method": {"name": "r²SCAN", "program": "dft", "known_error": "On compounds other than oxides and halides in our tests, it missed measured formation enthalpies by 0.06 eV per atom and volumes by 1.6% on average. Its competing phases and elements may have used any of our builds. Put on one zero, their energies agreed within 0.13 meV per atom in nine of ten, but about one magnetic run in fifty ended in another state."}, "notes": ["A learned potential took the relaxation's first steps, and DFT finished it. No distortion of lower symmetry was looked for, except any that an order of spins or orbitals brings, so the crystal may be unstable against one.", "The values with spin–orbit coupling rest on a further run, with no atom moved. All the others leave it out.", "The hull is built from a list of measured and predicted phases of these elements, in the same method. Most of those were relaxed by a learned potential and then loosely by DFT, which in a few left the potential's cell as it was.", "In our tests the cohesive energies of 22 transition metals missed by 0.4 eV per atom on average, and a compound carries its elements' errors in proportion.", "The states at the Fermi level are averaged over about 0.1 eV.", "A label such as Zr1 counts that element's sites, in the structure's order.", "The formation energy is relative to ω-Zr (lower in r²SCAN than its usual form), graphite and trigonal Te.", "Our list of phases has no other structure of this formula, so none was compared."], "values": {"formation_energy_eV_per_atom": -0.899, "energy_above_hull_meV_per_atom": 0, "cohesive_energy_eV_per_atom": 6.29, "band_gap_eV": 0.0, "states_at_fermi_level_per_eV_per_atom": 0.29, "unenhanced_sommerfeld_coefficient_mJ_per_K2_per_mol_of_atoms": 0.68, "density_g_per_cm3": 7.28, "volume_Å3_per_atom": 18.86, "magnetic_order": "none", "formation_energy_with_spin_orbit_eV_per_atom": -0.896, "band_gap_with_spin_orbit_eV": 0.0, "states_at_fermi_level_with_spin_orbit_per_eV_per_atom": 0.29, "dimensions_of_bonding": 3, "is_polar": false, "nearest_neighbours_Å": {"Zr–C": 2.3, "Zr–Te": 2.93}, "neighbours": {"Zr1": "2 C at 2.30 Å (151° apart), 2 Te at 2.93 Å and 10 Zr (4 at 3.24, 4 at 3.34 and 2 at 3.55 Å) [1 more Te at 3.63 Å]", "Zr2": "2 C at 2.35 Å (98° apart), 3 Te (2 at 2.98 and 1 at 3.04 Å) and 10 Zr at 3.07 to 3.62 Å", "C": "6 Zr (2 at 2.30 and 4 at 2.35 Å)", "Te": "8 Zr (2 at 2.93, 4 at 2.98 and 2 at 3.04 Å)"}, "lowest_mixture_of_other_formulas": [{"formula": "Zr3C2", "space_group": "Fddd", "share_of_atoms": 0.5, "formation_energy_eV_per_atom": -0.885, "structure_is_from": "OQMD"}, {"formula": "Zr5Te4", "space_group": "I4/m", "share_of_atoms": 0.386, "formation_energy_eV_per_atom": -0.961, "structure_is_from": "the Materials Project"}, {"formula": "Zr3Te", "space_group": "I-4", "share_of_atoms": 0.114, "formation_energy_eV_per_atom": -0.577, "structure_is_from": "the Materials Project"}], "energy_above_that_mixture_meV_per_atom": -20}, "structure": {"cell": {"a": 3.551, "b": 11.913, "c": 8.917}, "sites": [["Zr", "4c", 0, 0.0478, 0.25], ["Zr", "8f", 0, 0.377, 0.0503], ["C", "4a", 0, 0, 0], ["Te", "4c", 0, 0.7432, 0.25]], "relaxed_in": "r²SCAN", "before_relaxation": {"source": "a calculated one from the Alexandria database", "space_group": "Cmcm", "cell": {"a": 3.555, "b": 11.968, "c": 8.954}, "sites": [["Zr", "4c", 0, 0.0472, 0.25], ["Zr", "8f", 0, 0.3773, 0.0501], ["C", "4a", 0, 0, 0], ["Te", "4c", 0, 0.7433, 0.25]]}}, "notes_on_the_results": {"notes": ["Through its 2 C and 2 Te, Zr1 shares edges with 6 Zr, and corners with 12 Zr (Zr–C/Te–Zr 75 to 180°). Through its 2 C and 3 Te, Zr2 shares edges with 9 Zr, and corners with 13 Zr (Zr–C/Te–Zr 88 to 180°).", "The relaxed crystal is itself among the listed phases, one from Alexandria.", "No lower state came from starting with parallel spins.", "Its electrons could fill whole bands, but these overlap the next by at least 0.73 eV."]}, "run_times": {"relaxation_and_ground_state": ["The learned potential PET-MAD, first guess at the structure, which DFT may not use (10 atoms): 12 s on 4 vCPUs (AMD EPYC).", "r²SCAN single point, 5 runs (10 atoms): from 6 s (160 k-points, light settings) to 55 s (450 k-points) on 4 vCPUs, summing to 1.9 min.", "r²SCAN relaxation (10 atoms, 288 k-points, 6 steps): 31 s on 4 vCPUs (Intel Xeon).", "r²SCAN single point with band energies, 2 runs (10 atoms, 288 k-points): 12 s (bands at 23 k-points) and 73 s (bands at 209 k-points) on 4 vCPUs (AMD EPYC).", "r²SCAN single point with band energies (10 atoms, 288 k-points, bands at 702 k-points): 16 s on 16 vCPUs (AMD EPYC).", "r²SCAN single point with density of states (10 atoms, 108 k-points, 864-point k-mesh for the density of states): 81 s on 4 vCPUs (AMD EPYC 7571).", "r²SCAN+SOC single point with density of states (10 atoms, 108 k-points, 864-point k-mesh for the density of states): 55 s on 4 vCPUs (Intel Xeon 6975P-C).", "Together these used 30 vCPU-minutes."]}}